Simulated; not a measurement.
{"material": "amorphous SnO₂", "defect": "O vacancy", "method": "These results are calculated by density functional theory, in the hybrid HSE06 unless a key names another functional. The film is modelled by 6 periodic cells, with no surface, which were chosen from 8 for a low energy and a wide gap. First the learned potential PET-MAD-S 1.6 quenched them from the melt at about 60 K/ps, with springs to keep hot anions from pairing. r²SCAN then aged each by keeping whichever of over 100 local disturbances lowered it, and r²SCAN+rVV10 relaxed it to zero stress. Plain r²SCAN then relaxed its atoms once more. Each site is a random O atom of a cell. The film only relaxes about the defect, and isn't melted or annealed with it. The search can move the defect by a bond or more, and to another place at each charge. Our plane-wave PAW DFT code relaxed each charge at fixed volume and spin, first in r²SCAN (500 eV) from distorted starts and from the neighbouring charges' structures, and then in HSE06 (450 eV) from the best of those, at the k-point (¼, ¼, ¼), with Γ too for the band edges. Spin–orbit coupling and zero-point motion are left out. Charged cells have Kumagai and Oba's correction, and vertical levels that of Gake et al., both in our own code, with the film's dielectric constants from perturbation theory in r²SCAN, at Γ in one to three of its cells.", "known_error": "In our tests, mostly on vacancies, H and main-group guests in oxides and nitrides, a site's thermodynamic level in HSE06 moved by 0.05 eV in VASP at the same structures (root mean square), by 0.2 in a cell four times as large, and by 0.2 with 60% more starts, which moved a mean of six sites by 0.1. Most hardly moved, and a few by 1 eV or more. Those starts moved HSE06's vertical levels by 0.4 eV, and formation energies in both HSE06 and r²SCAN by 0.2, apart from two sites in Si₃N₄. Where we compared them, HSE06's gaps of such cells lay from about 1.5 eV under measured ones (SiO₂ and AlN) to about 1 over (Nb₂O₅), so whether a level near an edge is in a real film's gap isn't settled.", "check_against_measurements": "In HSE06, eleven vertical levels in amorphous oxides were 0.9 eV from measured absorption, photoemission and detrapping energies (root mean square), which misses our bar of 0.6, though an absorption also has the attraction that these leave out. The error in a change was 1.2 eV, against 2.1 for predicting none. HSE06's thermodynamic levels in two silicate glasses failed against redox potentials in melts: under 80% of pairs were in order, and changes were worse than predicting none. A melt compensates each charge and these cells don't, and the errors follow the defect's charge, by about 1 eV for each unit.", "definitions": "A level is the Fermi level at which two relaxed charges are equal in energy, whatever barrier lies between them. A vertical level keeps the atoms of its first charge, and has no attraction between electron and hole. Each method's edges are its own highest filled and lowest empty levels of the same cell with nothing added. They can be tail states, and they and the film's own traps can lie on the miscoordinated atoms that a fast quench leaves. U is the level at which a charge gains an electron less that at which it loses one. It is given only at sites where every carrier is on or beside the defect, so its mean needn't be the difference of the mean levels. A carrier counts as spread if under about half of it lies in a sphere of 15 atoms' volume. So small a cell can't hold a shallow, hydrogen-like state. A state with no unpaired electron is spin-restricted. Each method has its own state of each charge, which is the lowest that it found, except that one with a spread carrier has to be 0.7 eV lower to count, and one with a carrier trapped elsewhere 0.5 eV. Charges that weren't tried can be lower, as the film itself can trap further carriers. A bond is any contact within 0.45 Å of the covalent radii's sum that no third atom bridges at over 80°. Formation energies have the Fermi level at the method's own valence edge, and exchange atoms with O₂ molecules. They leave out what the glass itself gained, where undoing the defect shows a gain. That as first relaxed is of the vacancy where it was made, with no search. An atom's spin or share is that in its Voronoi cell.", "charges_tried": ["+2", "+1", "0", "−1", "−2"], "site": "4 of 6", "place_angstrom": [2.89, 0.24, 3.04], "bonds_of_the_O_that_was_there_in_r2scan": "Sn at 2.03, Sn at 2.05, Sn at 2.12 Å", "the_host_cells_atoms_by_number_of_bonds_in_r2scan": {"O": {"2": 5, "3": 63, "4": 2}, "Sn": {"5": 5, "6": 28, "7": 2}}, "structure_before_relaxing_made_from_the_r2scan_host": {"lattice_angstrom": [[11.402, 0.117, -0.238], [0.113, 10.797, -0.205], [-0.235, -0.208, 10.659]], "positions_angstrom": {"O1": [2.22, 2.74, 1.47], "O2": [10.14, 9.42, 7.21], "O3": [3.36, 10.48, 5.67], "O4": [4.82, 5.14, 2.69], "O5": [4.59, 1.64, 4.82], "O6": [10.45, 1.57, 7.45], "O7": [7.07, 0.49, 0.12], "O8": [5.17, 8.5, 3.96], "O9": [1.44, 6.41, 10.57], "O10": [8.91, 8.32, 10.08], "O11": [3.49, 7.62, 2.02], "O12": [1.9, 9.0, 4.28], "O13": [7.4, 3.14, 1.18], "O14": [3.77, 1.87, 7.65], "O15": [5.37, 4.97, 5.31], "O16": [0.15, 0.41, 1.94], "O17": [3.04, 10.52, -0.05], "O18": [6.83, 8.38, 1.45], "O19": [1.16, 1.47, 4.65], "O20": [9.75, 6.86, 6.24], "O21": [1.24, 2.93, 6.63], "O22": [5.2, -0.11, 2.29], "O23": [4.04, 1.62, 10.19], "O24": [9.22, 9.83, 1.95], "O25": [0.78, 7.86, 6.42], "O26": [7.32, 1.51, 8.49], "O27": [4.08, 4.76, 0.13], "O28": [5.25, 10.15, 8.38], "O29": [9.71, 6.1, 0.91], "O30": [0.21, 1.46, 10.11], "O31": [10.88, 10.2, 4.36], "O32": [9.63, 2.24, 1.26], "O33": [7.23, 6.4, 6.62], "O34": [8.12, 0.89, 6.21], "O35": [3.98, 7.84, 10.3], "O36": [1.44, 0.55, 8.09], "O37": [11.1, 7.4, 3.46], "O38": [4.69, 7.66, 6.62], "O39": [7.44, 8.8, 7.42], "O40": [0.36, 9.16, 9.96], "O41": [5.99, 3.77, 9.64], "O42": [0.21, 4.2, 0.44], "O43": [2.89, 9.01, 8.07], "O44": [4.55, 4.91, 7.85], "O45": [6.12, 10.11, 5.53], "O46": [9.46, 0.08, 9.95], "O47": [8.53, 8.98, 4.76], "O48": [6.99, 6.7, 4.02], "O49": [4.88, 2.65, 2.16], "O50": [3.11, 3.71, 5.02], "O51": [2.17, 5.82, 7.39], "O52": [9.02, 3.25, 9.31], "O53": [7.16, 3.84, 6.95], "O54": [7.54, 0.88, 3.23], "O55": [1.36, 5.55, 2.45], "O56": [0.16, 5.04, 5.16], "O57": [2.07, 3.61, 9.36], "O58": [10.77, 6.77, 8.64], "O59": [11.27, 3.57, 2.83], "O60": [9.79, 1.86, 4.08], "O61": [2.92, 6.83, 4.86], "O62": [10.98, 4.37, 7.98], "O63": [6.67, 5.95, 1.2], "O64": [8.96, 4.8, 3.41], "O65": [6.96, 3.39, 4.07], "O66": [8.33, 5.88, 9.1], "O67": [6.23, 6.97, 9.26], "O68": [9.41, 3.76, 5.83], "O69": [1.0, 8.77, 1.81], "Sn70": [8.86, 0.12, 4.51], "Sn71": [2.14, 4.84, 0.61], "Sn72": [2.79, 1.8, 5.85], "Sn73": [1.85, 7.33, 3.16], "Sn74": [6.54, 5.22, 8.24], "Sn75": [3.58, 5.39, 6.1], "Sn76": [9.15, 7.83, 8.05], "Sn77": [2.14, 8.26, 10.86], "Sn78": [5.74, 4.19, 1.05], "Sn79": [10.49, 8.4, 5.16], "Sn80": [8.48, 2.84, 2.86], "Sn81": [4.77, 8.16, 8.59], "Sn82": [5.46, 7.08, 2.52], "Sn83": [7.95, 7.13, 0.25], "Sn84": [10.74, 5.54, 2.77], "Sn85": [0.23, 2.34, 1.35], "Sn86": [2.69, 8.52, 6.11], "Sn87": [0.23, 5.89, 7.07], "Sn88": [6.62, 8.07, 5.49], "Sn89": [11.21, 3.16, 4.88], "Sn90": [10.58, 9.77, 0.51], "Sn91": [3.67, 1.19, 1.41], "Sn92": [4.03, 3.37, 9.06], "Sn93": [10.11, 5.09, 9.69], "Sn94": [1.11, 10.56, 3.38], "Sn95": [3.26, 0.17, 8.91], "Sn96": [7.62, 4.99, 5.15], "Sn97": [8.7, 2.59, 7.31], "Sn98": [7.24, 10.33, 1.57], "Sn99": [11.01, -0.07, 8.61], "Sn100": [0.64, 2.56, 8.49], "Sn101": [4.91, 3.5, 4.0], "Sn102": [6.89, 10.73, 7.26], "Sn103": [8.13, 1.72, 10.36], "Sn104": [4.68, 10.48, 4.02]}}, "gap_in_hse06_ev": 2.2, "gap_in_r2scan_ev": 1.12, "levels": [{"charges": "+2/+1", "above_valence_edge_in_hse06_ev": null, "below_conduction_edge_in_hse06_ev": null, "notes_on_hse06": ["Here there is no value, as a carrier is spread over the cell at charge +1."]}, {"charges": "+1/0", "above_valence_edge_in_hse06_ev": null, "below_conduction_edge_in_hse06_ev": null, "notes_on_hse06": ["Here there is no value, as a carrier is spread over the cell at charge +1."]}, {"charges": "0/−1", "above_valence_edge_in_hse06_ev": null, "below_conduction_edge_in_hse06_ev": null, "notes_on_hse06": ["Here there is no value, as a carrier is spread over the cell at charge −1."]}, {"charges": "−1/−2", "above_valence_edge_in_hse06_ev": null, "below_conduction_edge_in_hse06_ev": null, "notes_on_hse06": ["Here there is no value, as a carrier is spread over the cell at charge −1 and −2."]}, {"charges": "+2/0", "above_valence_edge_in_hse06_ev": 2.44, "below_conduction_edge_in_hse06_ev": -0.24, "above_valence_edge_in_r2scan_ev": 1.53, "notes_on_hse06": ["Here it lies above the conduction edge, so charge 0 is at best metastable."]}], "vertical_levels": [{"from_charge": "0", "to_charge": "+1", "above_valence_edge_in_hse06_ev": 0.37, "below_conduction_edge_in_hse06_ev": 1.83}], "neutral_formation_energy_as_first_relaxed_in_hse06_ev": 3.68, "neutral_formation_energy_as_first_relaxed_in_r2scan_ev": 3.89, "states_in_hse06": [{"charge": "+2", "unpaired_electrons": 0, "lowest_of_the_charges_tried_at_fermi_levels": "throughout the gap", "formation_energy_in_hse06_ev": -1.73, "formation_energy_in_r2scan_ev": 0.39, "correction_included_in_hse06_ev": 0.24, "unpaired_electrons_tried_in_either_method": [0], "starts": {"HSE06": 1, "r²SCAN": 7}, "largest_force_ev_per_angstrom": 0.012, "relaxed_positions_of_atoms_that_moved_over_0.15_angstrom": {"O1": [2.2, 2.5, 1.65], "O7": [6.92, 0.66, 0.3], "O8": [5.34, 8.57, 4.01], "O9": [1.42, 6.64, 10.53], "O11": [3.64, 7.48, 2.08], "O12": [2.02, 9.09, 4.28], "O13": [7.45, 3.28, 1.17], "O17": [2.95, 10.66, -0.14], "O19": [1.31, 1.36, 4.35], "O21": [1.12, 2.73, 6.46], "O22": [4.68, -0.14, 2.33], "O24": [8.98, 10.14, 2.01], "O35": [3.9, 8.01, 10.34], "O39": [7.55, 8.72, 7.6], "O40": [0.18, 9.28, 10.1], "O45": [6.14, 9.98, 5.86], "O46": [9.26, 0.17, 9.83], "O51": [2.15, 5.59, 7.34], "O54": [6.88, 0.26, 3.66], "O59": [11.1, 3.58, 2.79], "O60": [9.6, 1.78, 3.93], "O64": [8.99, 4.99, 3.46], "O69": [1.28, 8.88, 1.91], "Sn70": [8.7, 0.05, 4.48], "Sn71": [2.11, 5.09, 0.5], "Sn73": [2.01, 7.37, 3.17], "Sn77": [2.05, 8.48, 10.79], "Sn80": [8.67, 3.14, 2.75], "Sn90": [10.25, 10.01, 0.47], "Sn91": [3.71, 1.29, 1.23], "Sn94": [0.89, 10.41, 3.37], "Sn98": [6.91, 10.33, 1.61], "Sn102": [7.03, 10.62, 7.48], "Sn103": [8.02, 1.83, 10.37], "Sn104": [5.08, 10.54, 4.23]}}, {"charge": "+1", "unpaired_electrons": 1, "carriers": "some spread over the cell", "atoms_with_most_spin": [{"atom": "Sn90", "spin": 0.03, "from_where_the_vacancy_was_made_angstrom": 4.8, "bonds": "O at 2.01, O at 2.01, O at 2.07, O at 2.08, O at 2.10 Å"}], "unpaired_electrons_tried_in_either_method": [1], "starts": {"HSE06": 3, "r²SCAN": 21}, "largest_force_ev_per_angstrom": 0.021, "relaxed_positions_of_atoms_that_moved_over_0.15_angstrom": {"O1": [2.2, 2.6, 1.59], "O7": [6.92, 0.66, 0.29], "O8": [5.32, 8.56, 4.02], "O9": [1.45, 6.58, 10.54], "O11": [3.63, 7.49, 2.08], "O12": [2.03, 9.08, 4.27], "O13": [7.45, 3.28, 1.18], "O17": [2.93, 10.66, -0.12], "O19": [1.32, 1.38, 4.34], "O21": [1.13, 2.73, 6.48], "O22": [4.66, -0.13, 2.34], "O24": [8.97, 10.15, 2.02], "O35": [3.91, 8.03, 10.36], "O39": [7.54, 8.71, 7.6], "O40": [0.18, 9.26, 10.09], "O45": [6.12, 9.98, 5.86], "O46": [9.27, 0.16, 9.84], "O51": [2.15, 5.59, 7.35], "O54": [6.86, 0.26, 3.67], "O59": [11.08, 3.58, 2.79], "O60": [9.59, 1.77, 3.94], "O64": [8.98, 4.98, 3.47], "O69": [1.25, 8.86, 1.91], "Sn70": [8.7, 0.04, 4.47], "Sn71": [2.12, 5.03, 0.54], "Sn77": [2.04, 8.44, 10.8], "Sn80": [8.66, 3.13, 2.76], "Sn90": [10.26, 10.0, 0.49], "Sn91": [3.68, 1.3, 1.25], "Sn94": [0.9, 10.41, 3.38], "Sn98": [6.89, 10.33, 1.61], "Sn102": [7.02, 10.62, 7.48], "Sn103": [8.02, 1.82, 10.37], "Sn104": [5.06, 10.53, 4.23]}}, {"charge": "0", "unpaired_electrons": 0, "carriers": "on or beside the defect", "formation_energy_in_hse06_ev": 3.15, "formation_energy_in_r2scan_ev": 3.44, "shortest_new_or_shortened_unbridged_contacts_between_the_films_cations": ["Sn91–Sn94 at 2.95 Å"], "other_minima": [{"uncorrected_energy_over_this_in_hse06_ev": 0.54, "unpaired_electrons": 0}, {"uncorrected_energy_over_this_in_hse06_ev": 0.78, "unpaired_electrons": 2, "carriers": "some away from the defect"}], "unpaired_electrons_tried_in_either_method": [0, 2], "starts": {"HSE06": 3, "r²SCAN": 30}, "largest_force_ev_per_angstrom": 0.025, "relaxed_positions_of_atoms_that_moved_over_0.15_angstrom": {"O3": [3.47, 10.54, 5.41], "O7": [6.99, 0.62, 0.27], "O8": [5.37, 8.59, 3.97], "O12": [1.83, 9.1, 4.19], "O19": [1.28, 1.49, 4.45], "O21": [1.18, 2.79, 6.55], "O22": [4.91, -0.14, 2.3], "O24": [9.07, 10.05, 2.01], "O28": [5.32, 10.1, 8.55], "O31": [10.81, 10.27, 4.51], "O35": [3.77, 7.66, 10.08], "O39": [7.55, 8.71, 7.6], "O43": [3.0, 9.11, 7.87], "O45": [6.08, 9.96, 5.88], "O47": [8.53, 8.88, 4.88], "O51": [2.17, 5.63, 7.32], "O54": [7.01, 0.28, 3.68], "O59": [11.06, 3.56, 2.8], "O60": [9.58, 1.82, 3.96], "O64": [8.96, 4.98, 3.48], "O69": [1.14, 8.82, 1.76], "Sn76": [9.29, 7.82, 8.14], "Sn80": [8.64, 3.13, 2.78], "Sn84": [10.81, 5.6, 2.9], "Sn86": [2.75, 8.62, 5.95], "Sn90": [10.47, 9.9, 0.58], "Sn94": [1.74, 10.69, 2.96], "Sn98": [7.05, 10.32, 1.61], "Sn102": [7.03, 10.61, 7.47], "Sn104": [5.18, 10.6, 4.17]}}, {"charge": "−1", "unpaired_electrons": 1, "carriers": "some spread over the cell", "shortest_new_or_shortened_unbridged_contacts_between_the_films_cations": ["Sn91–Sn94 at 2.94 Å"], "atoms_with_most_spin": [{"atom": "Sn90", "spin": 0.03, "from_where_the_vacancy_was_made_angstrom": 4.6, "bonds": "O at 2.02, O at 2.08, O at 2.08, O at 2.09, O at 2.14, O at 2.40 Å"}], "unpaired_electrons_tried_in_either_method": [1], "starts": {"HSE06": 3, "r²SCAN": 30}, "largest_force_ev_per_angstrom": 0.013, "relaxed_positions_of_atoms_that_moved_over_0.15_angstrom": {"O3": [3.46, 10.54, 5.42], "O7": [7.0, 0.61, 0.27], "O8": [5.35, 8.59, 3.97], "O10": [8.98, 8.31, 10.22], "O12": [1.82, 9.11, 4.19], "O19": [1.27, 1.49, 4.46], "O21": [1.18, 2.8, 6.56], "O22": [4.91, -0.14, 2.29], "O24": [9.07, 10.07, 2.03], "O28": [5.32, 10.11, 8.54], "O31": [10.8, 10.28, 4.52], "O35": [3.8, 7.69, 10.11], "O39": [7.55, 8.71, 7.6], "O43": [3.0, 9.11, 7.89], "O45": [6.07, 9.97, 5.87], "O51": [2.16, 5.65, 7.33], "O54": [7.0, 0.29, 3.68], "O59": [11.09, 3.56, 2.81], "O60": [9.57, 1.82, 3.96], "O64": [8.96, 4.97, 3.48], "Sn76": [9.28, 7.83, 8.15], "Sn80": [8.63, 3.12, 2.78], "Sn86": [2.75, 8.63, 5.95], "Sn90": [10.5, 9.87, 0.61], "Sn94": [1.76, 10.71, 2.97], "Sn98": [7.05, 10.32, 1.61], "Sn102": [7.03, 10.61, 7.46], "Sn104": [5.18, 10.6, 4.17]}}, {"charge": "−2", "unpaired_electrons": 0, "carriers": "some spread over the cell", "shortest_new_or_shortened_unbridged_contacts_between_the_films_cations": ["Sn91–Sn94 at 2.93 Å"], "unpaired_electrons_tried_in_either_method": [0], "starts": {"HSE06": 2, "r²SCAN": 29}, "largest_force_ev_per_angstrom": 0.013, "relaxed_positions_of_atoms_that_moved_over_0.15_angstrom": {"O3": [3.46, 10.55, 5.43], "O7": [7.0, 0.6, 0.26], "O8": [5.33, 8.59, 3.98], "O10": [8.99, 8.31, 10.22], "O12": [1.81, 9.12, 4.2], "O19": [1.27, 1.49, 4.48], "O21": [1.18, 2.8, 6.57], "O22": [4.91, -0.14, 2.29], "O24": [9.07, 10.08, 2.04], "O28": [5.31, 10.11, 8.54], "O31": [10.81, 10.28, 4.52], "O35": [3.8, 7.69, 10.11], "O39": [7.54, 8.71, 7.6], "O43": [2.99, 9.11, 7.9], "O45": [6.07, 9.97, 5.87], "O51": [2.16, 5.65, 7.34], "O54": [6.99, 0.3, 3.68], "O59": [11.11, 3.56, 2.82], "O60": [9.57, 1.83, 3.96], "O64": [8.96, 4.97, 3.48], "Sn76": [9.28, 7.82, 8.15], "Sn79": [10.58, 8.49, 5.24], "Sn80": [8.62, 3.12, 2.78], "Sn86": [2.75, 8.63, 5.96], "Sn90": [10.51, 9.86, 0.62], "Sn94": [1.76, 10.71, 2.98], "Sn98": [7.05, 10.32, 1.62], "Sn102": [7.03, 10.61, 7.46], "Sn104": [5.17, 10.61, 4.17]}}]}